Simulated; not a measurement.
{"material": "amorphous Ga₀.₉La₀.₁O₁.₅ on GaN", "family": "amorphous insulators on GaN and silicon carbide", "design": {"channel": "GaN", "host": "Ga", "guest": "La", "share": 0.1, "nitrogen": 0}, "what": "one cell of amorphous Ga₀.₉La₀.₁O₁.₅", "formula": "Ga43La5O72", "method": "Quenched from the melt with the learned potential PET-MAD, which also gave the vibrations, and relaxed with its cell in r²SCAN (our DFT code). The gap with vibrations is from one snapshot, so its difference from the gap at rest is noisy. A gap is at Γ. It passes over one filled level for every 20 anions, and up to as many empty ones that are spread over fewer than ten atoms. The optical permittivity is from r²SCAN in VASP.", "check_against_measurements": {"summary": "Barriers for holes were compared with 18 photoemission values from three groups, mostly of simple oxides on GaN. A change of insulator within one group's values was 0.63 eV off, against 1.03 eV for predicting no change, but among the metal oxides alone it was hardly better than predicting no change. Barriers for electrons failed the same check (1.6 eV off, no better than no change), and oxynitrides, the interface's own dipole and the other properties are unchecked.", "properties": {"barrier for holes": {"bar": "missed, with an error in a change of 0.63 eV, where 0.5 was allowed and predicting no change gives 1.03", "least_change_taken_as_resolved": "0.65 eV"}}, "failed": {"barrier for electrons": "an error in a change of 1.63 eV, against a bar of 0.50 and 1.60 for predicting no change"}}, "known_limit": "Against 12 measured cases on GaN and SiC, ten of this method's conduction edges were within about 0.8 eV, as often high as low. MgO's was about 3 eV too low, and that of an oxide of Al and Ti 1.5 eV too high. So a change in the barrier for electrons between insulators was no better than predicting none.", "caveats": ["By our own rule, a cell is partly crystallised if its cations' strongest Bragg peak is over half a perfect crystal's. Glassy ones have 0.15 to 0.4 of it, and some lie between.", "The hybrid's gaps of these glasses can miss those of real films by about 2 eV either way. Silica's is 9.9 eV against a measured 8.9 (Afanas'ev and Stesmans, 2000), and MgO's barriers on GaN are 2.3 eV for holes and 0.1 for electrons, against a measured 1.2 and 2.8 (Supardan and colleagues, 2019)."], "quench_ps": 15.0, "partly_crystallised": false, "density_g_cm3": 5.133, "optical_permittivity_zz": 3.515, "gap_ev": {"r2scan": 2.857, "hse06": 3.989, "dielectric_dependent_pbe0": 5.07, "dielectric_dependent_pbe0_with_vibrations": 4.872}, "cations": {"Ga": {"anions_around": 4.326, "median_bond_angstrom": 1.873}, "La": {"anions_around": 7.2, "median_bond_angstrom": 2.51}}, "largest_force_left_ev_angstrom": 0.053, "structure_from_learned_potential": {"lattice_angstrom": [[11.605, 0.0, 0.0], [0.0, 11.605, 0.0], [0.0, 0.0, 11.605]], "sites_fractional": [["O", 0.0895, 0.6368, 0.6445], ["O", 0.2066, 0.8643, 0.5904], ["O", 0.9372, 0.85, 0.5964], ["O", 0.3052, 0.1004, 0.6083], ["O", 0.3493, 0.7295, 0.391], ["O", 0.8496, 0.2127, 0.6737], ["O", 0.3646, 0.1233, 0.8403], ["Ga", 0.8002, 0.8347, 0.9711], ["La", 0.6276, 0.0656, 0.0815], ["O", 0.9362, 0.1792, 0.9583], ["O", 0.6809, 0.3922, 0.6228], ["O", 0.7438, 0.3496, 0.2634], ["O", 0.5769, 0.1409, 0.5189], ["O", 0.3322, 0.5357, 0.8939], ["Ga", 0.9505, 0.5597, 0.6151], ["O", 0.7309, 0.8208, 0.8308], ["Ga", 0.352, 0.4474, 0.2568], ["Ga", 0.7224, 0.6754, 0.7626], ["La", 0.0209, 0.3699, 0.9335], ["La", 0.4571, 0.7498, 0.5914], ["O", 0.8862, 0.425, 0.5377], ["Ga", 0.4927, 0.5535, 0.8602], ["Ga", 0.4297, 0.9713, 0.8471], ["Ga", 0.0718, 0.7716, 0.5628], ["Ga", 0.5362, 0.4178, 0.6758], ["La", 0.727, 0.2812, 0.457], ["Ga", 0.3299, 0.1727, 0.9929], ["O", 0.1617, 0.8832, 0.2108], ["O", 0.0414, 0.5054, 0.3478], ["Ga", 0.4409, 0.957, 0.3146], ["Ga", 0.9989, 0.6733, 0.8426], ["Ga", 0.6495, 0.954, 0.7757], ["O", 0.3137, 0.0537, 0.0938], ["O", 0.8732, 0.5084, 0.0202], ["Ga", 0.803, 0.0044, 0.2875], ["La", 0.9177, 0.0465, 0.5844], ["Ga", 0.2904, 0.9019, 0.0743], ["O", 0.6735, 0.1374, 0.8454], ["O", 0.081, 0.0326, 0.4436], ["O", 0.5163, 0.9081, 0.4454], ["Ga", 0.8758, 0.6355, 0.1126], ["O", 0.8231, 0.659, 0.2675], ["Ga", 0.8058, 0.7724, 0.5425], ["O", 0.7357, 0.7316, 0.0747], ["O", 0.4921, 0.3558, 0.246], ["Ga", 0.2347, 0.1349, 0.7509], ["O", 0.1481, 0.0048, 0.7621], ["O", 0.4282, 0.3302, 0.6001], ["O", 0.2218, 0.7537, 0.0478], ["Ga", 0.4224, 0.7041, 0.2562], ["Ga", 0.2286, 0.58, 0.7628], ["O", 0.9887, 0.4305, 0.7231], ["Ga", 0.1204, 0.3643, 0.6662], ["Ga", 0.0252, 0.9587, 0.856], ["O", 0.8755, 0.6296, 0.7473], ["O", 0.0706, 0.8106, 0.8078], ["O", 0.8098, 0.3563, 0.8478], ["O", 0.0192, 0.6774, 0.1773], ["Ga", 0.8845, 0.2769, 0.2242], ["O", 0.9364, 0.7425, 0.98], ["O", 0.088, 0.7578, 0.4035], ["Ga", 0.5981, 0.6558, 0.08], ["Ga", 0.9385, 0.0638, 0.0752], ["O", 0.2758, 0.3084, 0.2166], ["O", 0.065, 0.119, 0.1836], ["O", 0.4808, 0.2118, 0.0201], ["O", 0.497, 0.9146, 0.7132], ["Ga", 0.1413, 0.2528, 0.1486], ["Ga", 0.8309, 0.3693, 0.6894], ["O", 0.4057, 0.8527, 0.1904], ["O", 0.676, 0.7148, 0.6179], ["O", 0.3566, 0.582, 0.1692], ["O", 0.8984, 0.0186, 0.7897], ["O", 0.6858, 0.3006, 0.0284], ["Ga", 0.0068, 0.3827, 0.4312], ["O", 0.2482, 0.4587, 0.6612], ["O", 0.4942, 0.0948, 0.2575], ["Ga", 0.7119, 0.7744, 0.2781], ["O", 0.3456, 0.2314, 0.4203], ["Ga", 0.6259, 0.371, 0.1614], ["O", 0.7433, 0.8459, 0.4191], ["O", 0.661, 0.5744, 0.867], ["Ga", 0.2231, 0.8131, 0.3455], ["O", 0.8073, 0.9809, 0.017], ["O", 0.1096, 0.5672, 0.8751], ["O", 0.0062, 0.3383, 0.1429], ["Ga", 0.2208, 0.8489, 0.7647], ["O", 0.5286, 0.3856, 0.8343], ["Ga", 0.0725, 0.0008, 0.2875], ["O", 0.9025, 0.6539, 0.4929], ["O", 0.7703, 0.0746, 0.4254], ["Ga", 0.2211, 0.0054, 0.5128], ["O", 0.1979, 0.26, 0.0001], ["Ga", 0.8332, 0.1629, 0.8349], ["O", 0.7205, 0.9696, 0.6335], ["O", 0.5777, 0.685, 0.2404], ["O", 0.5654, 0.9599, 0.9247], ["O", 0.342, 0.4899, 0.4037], ["O", 0.9354, 0.9349, 0.2433], ["O", 0.3067, 0.8939, 0.9014], ["O", 0.2904, 0.9627, 0.3766], ["Ga", 0.9753, 0.6467, 0.3402], ["Ga", 0.431, 0.1803, 0.5433], ["Ga", 0.0669, 0.8017, 0.0929], ["Ga", 0.2987, 0.3868, 0.5095], ["O", 0.0466, 0.948, 0.0143], ["Ga", 0.6433, 0.9907, 0.4956], ["O", 0.6282, 0.5027, 0.0752], ["O", 0.1387, 0.3309, 0.5118], ["Ga", 0.3215, 0.6361, 0.0151], ["O", 0.4781, 0.676, 0.9806], ["O", 0.1335, 0.2494, 0.7688], ["O", 0.8228, 0.1333, 0.1811], ["Ga", 0.7381, 0.4543, 0.9555], ["Ga", 0.5836, 0.2582, 0.907], ["O", 0.4916, 0.57, 0.6978], ["O", 0.6795, 0.9241, 0.2231], ["Ga", 0.4024, 0.2197, 0.2742], ["O", 0.3061, 0.7174, 0.7335], ["O", 0.9255, 0.2583, 0.3784]]}, "structure_after_r2scan": {"lattice_angstrom": [[11.401, 0.041, -0.019], [0.041, 11.876, 0.03], [-0.019, 0.03, 11.576]], "sites_fractional": [["O", 0.0946, 0.6333, 0.6414], ["O", 0.2111, 0.8584, 0.589], ["O", 0.9378, 0.848, 0.5957], ["O", 0.304, 0.0968, 0.6051], ["O", 0.3467, 0.7289, 0.3898], ["O", 0.8533, 0.2111, 0.6804], ["O", 0.3635, 0.1202, 0.8365], ["Ga", 0.7989, 0.838, 0.9719], ["La", 0.6242, 0.0671, 0.0729], ["O", 0.9398, 0.1758, 0.9581], ["O", 0.6806, 0.3855, 0.6278], ["O", 0.742, 0.3476, 0.2719], ["O", 0.5772, 0.1385, 0.5184], ["O", 0.3311, 0.5371, 0.8954], ["Ga", 0.9535, 0.556, 0.6172], ["O", 0.734, 0.8093, 0.8308], ["Ga", 0.3478, 0.452, 0.2584], ["Ga", 0.7233, 0.668, 0.7619], ["La", 0.0193, 0.3704, 0.9347], ["La", 0.4508, 0.7421, 0.5865], ["O", 0.8865, 0.4245, 0.5401], ["Ga", 0.4911, 0.5554, 0.8587], ["Ga", 0.4291, 0.973, 0.84], ["Ga", 0.0725, 0.7672, 0.563], ["Ga", 0.5333, 0.4154, 0.6788], ["La", 0.7286, 0.2778, 0.4636], ["Ga", 0.331, 0.1707, 0.9895], ["O", 0.162, 0.884, 0.2085], ["O", 0.041, 0.5062, 0.3478], ["Ga", 0.4398, 0.9612, 0.3084], ["Ga", 0.9982, 0.674, 0.8479], ["Ga", 0.6445, 0.9243, 0.7638], ["O", 0.3273, 0.045, 0.0801], ["O", 0.8789, 0.5181, 0.0212], ["Ga", 0.8014, 0.0073, 0.2842], ["La", 0.9165, 0.0411, 0.5885], ["Ga", 0.2916, 0.8994, 0.0675], ["O", 0.6742, 0.1546, 0.8649], ["O", 0.0779, 0.0278, 0.4454], ["O", 0.514, 0.9102, 0.4402], ["Ga", 0.8773, 0.6405, 0.1148], ["O", 0.8232, 0.663, 0.2692], ["Ga", 0.8061, 0.7702, 0.5409], ["O", 0.7347, 0.7392, 0.078], ["O", 0.4895, 0.3623, 0.2457], ["Ga", 0.2301, 0.129, 0.7475], ["O", 0.1426, 0.001, 0.7527], ["O", 0.4279, 0.3254, 0.6033], ["O", 0.2211, 0.756, 0.0434], ["Ga", 0.4196, 0.7071, 0.2537], ["Ga", 0.2256, 0.5782, 0.7606], ["O", 0.9934, 0.4293, 0.7243], ["Ga", 0.125, 0.361, 0.6679], ["Ga", 0.0248, 0.9534, 0.8541], ["O", 0.8785, 0.6268, 0.7479], ["O", 0.0698, 0.8078, 0.8059], ["O", 0.8146, 0.3678, 0.8525], ["O", 0.0228, 0.681, 0.1797], ["Ga", 0.8808, 0.2733, 0.2265], ["O", 0.9374, 0.747, 0.9822], ["O", 0.0862, 0.7579, 0.4034], ["Ga", 0.5974, 0.6607, 0.0817], ["Ga", 0.9413, 0.0624, 0.0755], ["O", 0.2719, 0.3147, 0.2193], ["O", 0.071, 0.1185, 0.1838], ["O", 0.48, 0.2172, 0.0224], ["O", 0.488, 0.9016, 0.7077], ["Ga", 0.1401, 0.2534, 0.1503], ["Ga", 0.8341, 0.3658, 0.6945], ["O", 0.4049, 0.8533, 0.1887], ["O", 0.6745, 0.7172, 0.6199], ["O", 0.3527, 0.585, 0.1703], ["O", 0.8918, 0.0115, 0.7923], ["O", 0.688, 0.3177, 0.0355], ["Ga", 0.006, 0.3848, 0.4299], ["O", 0.2518, 0.4559, 0.6652], ["O", 0.4898, 0.0997, 0.2555], ["Ga", 0.7114, 0.78, 0.2755], ["O", 0.3473, 0.2366, 0.4201], ["Ga", 0.6274, 0.3826, 0.1681], ["O", 0.7446, 0.8453, 0.4177], ["O", 0.66, 0.5754, 0.8706], ["Ga", 0.2213, 0.8144, 0.3437], ["O", 0.8079, 0.9804, 0.0172], ["O", 0.1087, 0.5677, 0.8775], ["O", 0.0014, 0.3347, 0.1428], ["Ga", 0.2223, 0.8435, 0.7617], ["O", 0.5241, 0.3921, 0.8384], ["Ga", 0.0763, 0.0019, 0.2873], ["O", 0.9031, 0.6515, 0.4959], ["O", 0.7724, 0.0717, 0.4253], ["Ga", 0.2215, 0.9986, 0.5141], ["O", 0.1981, 0.2567, 0.0017], ["Ga", 0.8328, 0.1552, 0.8385], ["O", 0.7169, 0.9655, 0.6308], ["O", 0.577, 0.6903, 0.2419], ["O", 0.5723, 0.9602, 0.9095], ["O", 0.3445, 0.4907, 0.4071], ["O", 0.9367, 0.9422, 0.2349], ["O", 0.3066, 0.8932, 0.8939], ["O", 0.2869, 0.9614, 0.374], ["Ga", 0.9765, 0.6461, 0.3415], ["Ga", 0.4294, 0.18, 0.5436], ["Ga", 0.0666, 0.804, 0.0937], ["Ga", 0.3007, 0.386, 0.5094], ["O", 0.0508, 0.9478, 0.012], ["Ga", 0.641, 0.9905, 0.4912], ["O", 0.6367, 0.5139, 0.0865], ["O", 0.1404, 0.3339, 0.5118], ["Ga", 0.3182, 0.6363, 0.0147], ["O", 0.476, 0.6776, 0.9807], ["O", 0.1321, 0.2445, 0.7665], ["O", 0.8195, 0.1344, 0.1795], ["Ga", 0.7414, 0.4614, 0.9612], ["Ga", 0.5863, 0.273, 0.916], ["O", 0.4934, 0.5669, 0.6946], ["O", 0.6757, 0.9283, 0.2224], ["Ga", 0.4042, 0.2277, 0.2736], ["O", 0.3063, 0.7118, 0.7334], ["O", 0.9286, 0.2586, 0.3803]]}, "run_times": ["r²SCAN and HSE06 on the channel's crystal in our DFT code (4 atoms): 11 s on 16 vCPUs (Intel Xeon).", "melt, quench and vibrations of the glass with PET-MAD, 6 runs (120 atoms): 1,755 to 3,401 s each on 4 vCPUs (AMD EPYC, Intel Xeon).", "r²SCAN relaxation of the glass in our DFT code, 6 runs (120 atoms): 153 to 1,069 s each on 16 vCPUs (AMD EPYC, Intel Xeon).", "levels of the glass in our DFT code, once with HSE06 and twice with dielectric-dependent PBE0, 6 runs (120 atoms): 466 to 1,657 s each on 16 vCPUs (AMD EPYC, Intel Xeon).", "melt and quench of the insulator on the channel with PET-MAD, 10 runs (302 atoms): 784 to 2,167 s each on 16 vCPUs (AMD EPYC, Intel Xeon).", "r²SCAN relaxation of the stack in our DFT code, 10 runs (392 atoms): 313 to 996 s each on 16 vCPUs (AMD EPYC, Intel Xeon)."]}